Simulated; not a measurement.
{"formula": "Ag3Hf3S8", "space_group": "R-3m", "property": "orbital make-up of the electronic states", "method": {"name": "r²SCAN, with Löwdin's projections of the states", "program": "our DFT code", "known_error": "In our tests on 61 crystals, our DFT code and VASP agreed within 0.05 eV on a centre and 1 point on a share nine times in ten, but another choice of orbitals often changes a share by 10 to 60% of itself, and typically moves a centre by 0.1 eV, or by 0.3 for an early metal's d and 0.7 for a metal's p."}, "notes": ["Our DFT code projects the states on free atoms' orbitals, made orthogonal by Löwdin's method, and our own script averages over energy, so counts and shares are approximate.", "A shell's centre is the mean energy of the middle 80% of its filled states, over all its element's atoms, and its marks are the means around their 10% and 90% points. Its count includes its share of the bonds, so a formally empty shell has one too.", "Energies are from the Fermi level, and states are counted down to −12 eV, or −17 for Hf 5d and S 3p. A shell may have gaps between its marks, so its centre is a mean and needn't be a level. Weight in a distant band can pull a mark far out, and the centre too.", "Densities of states are of both spins, and are converged to about 5%, except beside narrow peaks and in dips. Those at the Fermi level are averaged over about 0.1 eV, so beside a steep edge they take in its tail.", "The rest of the states lies in shells that aren't named, such as most elements' outer s, or in no orbital, as between the atoms. Most metals' empty p shells aren't projected on, so their neighbours' counts and shares take in part of that weight.", "These states are calculated without spin–orbit coupling, which would split Hf 5d."], "structure": {"cell": {"a": 7.521, "c": 18.87}, "sites": [["Ag", "3a", 0, 0, 0], ["Ag", "6c", 0, 0, 0.3774], ["Hf", "9d", 0.5, 0, 0.5], ["S", "6c", 0, 0, 0.2421], ["S", "18h", 0.1553, 0.8447, 0.0917]], "relaxed_in": "r²SCAN", "starting_structure": "a calculated one from the Alexandria database"}, "values": {"filled_shells": {"Ag 4d": {"electrons_per_atom": 9.7, "centre_eV": -3.54, "lower_mark_eV": -4.8, "upper_mark_eV": -1.6}, "Hf 5d": {"electrons_per_atom": 2.6, "centre_eV": null, "lower_mark_eV": null, "upper_mark_eV": -1.5}, "S 3p": {"electrons_per_atom": 4.7, "centre_eV": -3.17, "lower_mark_eV": -5.1, "upper_mark_eV": -1.0}}, "states_at_the_fermi_level_per_eV_per_atom": 0.39, "mean_states_per_eV_per_atom_in_ranges_from_the_fermi_level": {"−1.5 to 0 eV": 0.44, "−0.3 to 0 eV": 0.36, "0 to 0.3 eV": 0.22, "0 to 1.5 eV": 0.12}, "shares_at_the_fermi_level_percent": {"S 3p": 67, "Ag 4d": 23, "Hf 5d": 7, "the rest": 3}, "states_at_the_fermi_level_per_eV_per_atom_of_its_element": {"Ag 4d": 0.42, "Hf 5d": 0.12, "S 3p": 0.45}}, "ground_state": {"method": "r²SCAN", "program": "our DFT code", "energy_above_hull_meV_per_atom": 33, "magnetic_order": "none"}, "notes_on_the_results": {"notes": ["Part of Hf 5d lies far down, among the s bands, which pull its lower mark down to −12.1 eV, and can pull its centre too, which comes out at −4.33 eV, so neither is given as a value.", "Within 1.5 eV of the Fermi level the density of states, per eV and atom and averaged over about 0.1 eV, is highest (0.72) at the lower end of that range. Unaveraged, it is under 0.002, as in a gap or a very light band, from about +0.37 to +0.77 eV."]}, "run_times": {"this_property": ["Our DFT code, r²SCAN single point with density of states (14 atoms, 6×6×6 k-mesh, 11×11×11 k-mesh for the density of states): 51 s on 16 vCPUs (Intel Xeon)."]}}